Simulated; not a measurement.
{"formula": "CaMg2Ti2O7", "space_group": "Cmc2_1", "property": "spin–orbit splittings at the band edges", "method": {"name": "r²SCAN with spin–orbit coupling", "program": "dft", "known_error": "In our tests on 11 semiconductors with no atom heavier than tellurium, r²SCAN's split-off energies were typically 5% under the measured ones (in Carrier and Wei, arXiv:cond-mat/0403409), while its gaps are usually too narrow, and its spin splittings have had only one test against measurement (Sakano et al., arXiv:1205.3005)."}, "notes": ["The bands, and so the gap, were made self-consistent with spin–orbit coupling, with no atom moved.", "Coordinates of k are in the reciprocal axes of the conventional cell.", "The remaining notes are on the crystal's structure and ground state.", "In a wide-gap oxide of Ti, V, Nb, Ta, Mo or W, the gap in r²SCAN is typically 0 to 15% below the measured edge of absorption, by our tests."], "values": {"r²SCAN_gap_without_the_coupling_eV": 3.02, "r²SCAN_gap_with_the_coupling_eV": 3.01, "valence_top_at": "near k = (0, 0.08, 0)", "conduction_bottom_at": "zone-boundary point k = (1, 0, 0)", "valence_spin_splitting_meV": 13, "conduction_spin_splitting_meV": 0, "conduction_spin_splitting_coefficient_α_eV_Å": "under 0.05"}, "structure": {"cell": {"a": 17.934, "b": 5.277, "c": 5.393}, "sites": [["Ca", "4a", 0, 0.2367, 0], ["Mg", "8b", 0.1943, 0.2155, 0.114], ["Ti", "8b", 0.109, 0.2531, 0.5596], ["O", "4a", 0, 0.329, 0.5679], ["O", "8b", 0.0895, 0.0548, 0.2451], ["O", "8b", 0.1279, 0.4316, 0.8657], ["O", "8b", 0.2092, 0.1479, 0.4969]], "relaxed_in": "r²SCAN", "starting_structure": "a calculated one from the Open Quantum Materials Database"}, "ground_state": {"method": "r²SCAN", "program": "dft", "energy_above_hull_meV_per_atom": 51, "magnetic_order": "none"}, "notes_on_the_results": {"notes": ["Without the coupling, neither edge is a threefold level that lies clear of the other bands, so no split-off energy is given.", "Spins at the valence edge: the band's two branches lie 13 meV apart. The edge lies 0.099 Å⁻¹ from Γ, where time reversal makes them meet, and 10 meV higher than the band there. The mean of the two branches is higher at the edge too, and without the coupling the edge already lies 0.08 Å⁻¹ from Γ. So it has been moved by something besides the splitting, and no linear coefficient describes it. Close to Γ the band's branches part by 2αk, with α of 0.14 eV Å along [0 1 0], 0.06 along [1 0 0], and next to nothing at right angles to both, which doesn't count as the edge's.", "Spins at the conduction edge: the band's two branches lie within 1 meV of each other. Near the zone-boundary point k = (1, 0, 0) they have no splitting that is linear in k, or one with a coefficient under 0.05 eV Å. The fit gives about 0.008, which is too small to be resolved here."]}, "run_times": {"this_property": ["r²SCAN+SOC single point with band energies (24 atoms, 36 k-points, with a search for the band edges over many further k-points): 77 s on 16 vCPUs (AMD EPYC)."]}}